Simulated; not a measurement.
{"formula": "Mg2ZrTi", "space_group": "P4mm", "property": "orbital make-up of the electronic states", "method": {"name": "r²SCAN, with Löwdin's projections of the states", "program": "our DFT code", "known_error": "In our tests on 61 crystals, our DFT code and VASP agreed within 0.05 eV on a centre and 1 point on a share nine times in ten, but another choice of orbitals often changes a share by 10 to 60% of itself, and typically moves a centre by 0.1 eV, or by 0.3 for an early metal's d and 0.7 for a metal's p."}, "notes": ["Our DFT code projects the states on free atoms' orbitals, made orthogonal by Löwdin's method, and our own script averages over energy, so counts and shares are approximate.", "A shell's centre is the mean energy of the middle 80% of its filled states, over all its element's atoms, and its marks are the means around their 10% and 90% points. Its count includes its share of the bonds, so a formally empty shell has one too.", "Energies are from the Fermi level, and states are counted down to −17 eV. A shell may have gaps between its marks, so its centre is a mean and needn't be a level. Weight in a distant band can pull a mark far out, and the centre too.", "Densities of states are of both spins, and are converged to about 5%, except beside narrow peaks and in dips. Those at the Fermi level are averaged over about 0.1 eV, so beside a steep edge they take in its tail.", "The rest of the states lies in shells that aren't named, such as most elements' outer s, or in no orbital, as between the atoms. Most metals' empty p shells aren't projected on, so their neighbours' counts and shares take in part of that weight."], "caution": "The crystal's structure or ground state is in some doubt; see the notes after the results.", "structure": {"cell": {"a": 2.989, "c": 9.547}, "sites": [["Mg", "1a", 0, 0, 0], ["Mg", "1b", 0.5, 0.5, 0.2584], ["Zr", "1a", 0, 0, 0.5293], ["Ti", "1b", 0.5, 0.5, 0.7489]], "relaxed_in": "r²SCAN", "starting_structure": "a calculated one from the Alexandria database"}, "values": {"filled_shells": {"Zr 4d": {"electrons_per_atom": 3.4, "centre_eV": -1.53, "lower_mark_eV": -2.8, "upper_mark_eV": -0.5}, "Ti 3d": {"electrons_per_atom": 2.9, "centre_eV": -1.2, "lower_mark_eV": -2.3, "upper_mark_eV": -0.3}}, "states_at_the_fermi_level_per_eV_per_atom": 0.54, "mean_states_per_eV_per_atom_in_ranges_from_the_fermi_level": {"−1.5 to 0 eV": 0.87, "−0.3 to 0 eV": 0.52, "0 to 0.3 eV": 0.56, "0 to 1.5 eV": 1.01}, "shares_at_the_fermi_level_percent": {"Ti 3d": 46, "Zr 4d": 26, "the rest": 28}, "states_at_the_fermi_level_per_eV_per_atom_of_its_element": {"Zr 4d": 0.57, "Ti 3d": 1.0}}, "ground_state": {"method": "r²SCAN", "program": "our DFT code", "energy_above_hull_meV_per_atom": 36, "magnetic_order": "ferromagnetic", "kind_of_order_is_decided_in_this_method": false}, "notes_on_the_results": {"notes": ["Within 1.5 eV of the Fermi level the density of states, per eV and atom and averaged over about 0.1 eV, is highest (1.67) at +1.40 eV. Within 1.5 eV of the Fermi level it is lowest (0.49) at −0.15 eV.", "The remaining notes are on the crystal's structure and ground state.", "The magnetic order is undecided, since the lowest states are too close to rank with confidence. DFT often gives a metal weak moments that the real one lacks, so this one's may not be real."]}, "run_times": {"this_property": ["Our DFT code, r²SCAN single point with density of states (4 atoms, 576 k-points, 3,388-point k-mesh for the density of states, spin-polarised): 75 s on 4 vCPUs (AMD EPYC).", "Our DFT code, r²SCAN single point with density of states (4 atoms, 1,944 k-points, 3,388-point k-mesh for the density of states, spin-polarised): 46 s on 16 vCPUs (AMD EPYC).", "Together these used 17 vCPU-minutes."]}}